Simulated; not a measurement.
{"formula": "Hf9W4S", "space_group": "P6_3/mmc", "property": "orbital make-up of the electronic states", "method": {"name": "r²SCAN, with Löwdin's projections of the states", "program": "our DFT code", "known_error": "In our tests on 61 crystals, our DFT code and VASP agreed within 0.05 eV on a centre and 1 point on a share nine times in ten, but another choice of orbitals often changes a share by 10 to 60% of itself, and typically moves a centre by 0.1 eV, or by 0.3 for an early metal's d and 0.7 for a metal's p."}, "notes": ["Our DFT code projects the states on free atoms' orbitals, made orthogonal by Löwdin's method, and our own script averages over energy, so counts and shares are approximate.", "A shell's centre is the mean energy of the middle 80% of its filled states, over all its element's atoms, and its marks are the means around their 10% and 90% points. Its count includes its share of the bonds, so a formally empty shell has one too.", "Energies are from the Fermi level, and states are counted down to −17 eV. A shell may have gaps between its marks, so its centre is a mean and needn't be a level. Weight in a distant band can pull a mark far out, and the centre too.", "Densities of states are of both spins, and are converged to about 5%, except beside narrow peaks and in dips. Those at the Fermi level are averaged over about 0.1 eV, so beside a steep edge they take in its tail.", "The rest of the states lies in shells that aren't named, such as most elements' outer s, or in no orbital, as between the atoms. Most metals' empty p shells aren't projected on, so their neighbours' counts and shares take in part of that weight.", "These states are calculated without spin–orbit coupling, which would split Hf 5d and W 5d."], "values": {"filled_shells": {"Hf 5d": {"electrons_per_atom": 3.0, "centre_eV": -1.93, "lower_mark_eV": -4.7, "upper_mark_eV": -0.5}, "W 5d": {"electrons_per_atom": 5.0, "centre_eV": -2.37, "lower_mark_eV": -4.2, "upper_mark_eV": -0.8}, "S 3p": {"electrons_per_atom": 4.5, "centre_eV": -6.2, "lower_mark_eV": -7.0, "upper_mark_eV": -3.3}}, "states_at_the_fermi_level_per_eV_per_atom": 0.74, "mean_states_per_eV_per_atom_in_ranges_from_the_fermi_level": {"−1.5 to 0 eV": 0.89, "−0.3 to 0 eV": 0.48, "0 to 0.3 eV": 0.92, "0 to 1.5 eV": 0.86}, "shares_at_the_fermi_level_percent": {"Hf 5d": 65, "W 5d": 20, "S 3p": 1, "the rest": 14}, "states_at_the_fermi_level_per_eV_per_atom_of_its_element": {"Hf 5d": 0.75, "W 5d": 0.52, "S 3p": 0.052}}, "structure": {"cell": {"a": 8.678, "c": 8.552}, "sites": [["Hf", "6h", 0.5446, 0.0892, 0.25], ["Hf", "12k", 0.1956, 0.3912, 0.0516], ["W", "2a", 0, 0, 0], ["W", "6h", 0.8896, 0.7792, 0.25], ["S", "2c", "1/3", "2/3", 0.25]], "relaxed_in": "r²SCAN", "starting_structure": "a calculated one from the Materials Project"}, "ground_state": {"method": "r²SCAN", "program": "our DFT code", "energy_above_hull_meV_per_atom": 14, "magnetic_order": "none"}, "notes_on_the_results": {"notes": ["Within 1.5 eV of the Fermi level the density of states, per eV and atom and averaged over about 0.1 eV, is highest (1.54) at the lower end of that range. Within 1.5 eV of the Fermi level it is lowest (0.32) at −0.25 eV."]}, "run_times": {"this_property": ["Our DFT code, r²SCAN single point with density of states (28 atoms, 100 k-points, 648-point k-mesh for the density of states): 3.4 min on 16 vCPUs (Intel Xeon)."]}}